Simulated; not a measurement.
{"formula": "LaSb3Se6", "space_group": "P2_1/m", "property": "Mössbauer parameters", "of": {"nucleus": "121Sb"}, "method": {"name": "r²SCAN+rVV10", "program": "dft", "known_error": "In our tests its isomer shifts missed 16 measured ones by 0.5 mm/s on average, and its quadrupole couplings missed 83 measured ones of various elements, three of them Sb's, by 10% in the median."}, "notes": ["The parameters are for atoms at rest. Velocities are for the γ ray of 37.13 keV. The coupling is eQVzz, for the ground level's tabulated quadrupole moment Q of −543 mb (Stone, IAEA, INDC(NDS)-0833, 2021). A site's number counts its element's sites in the structure's order.", "The isomer shift is against InSb, from the density at the nucleus by a straight line that is fitted to the measured shifts of 16 sites. In our tests that line put InSb itself at +0.47 mm/s, and not at zero. How well it ranks similar crystals hasn't been tested.", "Spin–orbit coupling is left out, which can move the gradients at and beside Sb. In our tests it moved some heavy elements' by next to nothing, and Bi's in Bi₂Se₃ by over half.", "The remaining notes are on the crystal's structure and ground state.", "Without spin–orbit coupling, a narrow gap in r²SCAN+rVV10 of a compound of Sb, Te, Hg or Tl can be too wide as well as too narrow."], "values": {"sites": {"Sb1": {"isomer_shift_mm_per_s": -6.66, "quadrupole_coupling_mm_per_s": 4.45, "Vzz_1e21_V_per_m2": -10.1, "asymmetry": 0.39, "Vzz_axis": "at 47° to its shortest bond (to Se)"}, "Sb2": {"isomer_shift_mm_per_s": -5.97, "quadrupole_coupling_mm_per_s": 5.81, "Vzz_1e21_V_per_m2": -13.2, "asymmetry": 0.21, "Vzz_axis": "at 43° to its shortest bond (to Se)"}, "Sb3": {"isomer_shift_mm_per_s": -6.39, "quadrupole_coupling_mm_per_s": 7.87, "Vzz_1e21_V_per_m2": -17.9, "asymmetry": 0.12, "Vzz_axis": "at 14° to its shortest bond (to Se)"}}, "mean_isomer_shift_mm_per_s": -6.34}, "structure": {"cell": {"a": 12.134, "b": 4.048, "c": 12.12, "beta": 104.7}, "sites": [["La", "2e", 0.1874, 0.25, 0.0328], ["Sb", "2e", 0.3384, 0.25, 0.4347], ["Sb", "2e", 0.5984, 0.25, 0.1517], ["Sb", "2e", 0.9625, 0.25, 0.6946], ["Se", "2e", 0.1252, 0.25, 0.4639], ["Se", "2e", 0.2521, 0.25, 0.7936], ["Se", "2e", 0.5982, 0.25, 0.4157], ["Se", "2e", 0.6133, 0.25, 0.9392], ["Se", "2e", 0.776, 0.25, 0.7639], ["Se", "2e", 0.9669, 0.25, 0.1176]], "relaxed_in": "r²SCAN+rVV10", "starting_structure": "a calculated one from the Open Quantum Materials Database"}, "ground_state": {"method": "r²SCAN+rVV10", "program": "dft", "energy_above_hull_meV_per_atom": 10, "magnetic_order": "none"}, "notes_on_the_results": {"notes": ["By Löwdin's projections, Sb1's valence shell holds 1.91 s and 2.45 p electrons, of which the p orbital along the axis of Vzz holds 0.88 electrons, and the two across it 0.79 each on average; Sb2's valence shell holds 1.87 s and 2.48 p electrons, of which the p orbital along the axis of Vzz holds 0.91 electrons, and the two across it 0.79 each on average; Sb3's valence shell holds 1.90 s and 2.45 p electrons, of which the p orbital along the axis of Vzz holds 0.89 electrons, and the two across it 0.78 each on average. These counts move charge from anions to cations, so they compare only between sites with like neighbours, and to about 0.03 electron. In our tests an imbalance of under 0.2 electron followed the gradient poorly. In a few test crystals an s electron was worth about −19 mm/s of shift, and a p electron +1."]}, "run_times": {"this_property": ["r²SCAN+rVV10 single point with electric field gradients (20 atoms, 81 k-points): 22 s on 16 vCPUs (AMD EPYC).", "r²SCAN+rVV10 single point (20 atoms, 81 k-points): 29 s on 16 vCPUs (AMD EPYC).", "Together these used 14 vCPU-minutes."]}}